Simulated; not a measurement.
{"formula": "Ni5Cu2Al", "space_group": "I4/mmm", "property": "electric field gradients and quadrupole couplings", "method": {"name": "r²SCAN", "program": "our DFT code", "known_error": "In our tests on 74 crystals, none a known magnet or with a U, 83 quadrupole couplings lay typically 10% from the measured ones, but small ones can be far off, and in four salts with nearly degenerate d orbitals Fe's Mössbauer splittings were mostly 1.6 to 3 times too large."}, "notes": ["The gradients are for atoms at rest. Vzz is the tensor's principal value of largest size. A coupling is the size of eQVzz/h, for the isotope's tabulated quadrupole moment Q (Stone, IAEA, INDC(NDS)-0833, 2021). A site's number counts its element's sites in the structure's order.", "The gradients are those of the magnetic state, whose order, uneven filling of the orbitals or slight distortion can give a site a gradient or an asymmetry that the structure's symmetry forbids. Where it makes a site's atoms differ, the largest is given. An NQR line leaves out the hyperfine field of that order, which would split it.", "The remaining notes are on the crystal's structure and ground state.", "r²SCAN can give a metal moments that are too large, or that the real one lacks, and can choose the wrong order."], "caution": "Some of these results are doubtful; see the notes after them.", "values": {"sites": {"Ni1": {"Vzz_1e21_V_per_m2": 0.07, "asymmetry": 0.0, "isotope": "61Ni", "quadrupole_coupling_size_MHz": 0.268, "highest_NQR_line_MHz": 0.134}, "Ni2": {"Vzz_1e21_V_per_m2": 0.96, "asymmetry": 0.83, "isotope": "61Ni", "quadrupole_coupling_size_MHz": 3.77, "highest_NQR_line_MHz": 2.09}, "Cu": {"Vzz_1e21_V_per_m2": -0.02}, "Al": {"Vzz_1e21_V_per_m2": -0.47, "asymmetry": 0.0, "isotope": "27Al", "quadrupole_coupling_size_MHz": 1.66, "highest_NQR_line_MHz": 0.498}}}, "structure": {"cell": {"a": 3.566, "c": 13.772}, "sites": [["Ni", "2a", 0, 0, 0], ["Ni", "8g", 0, 0.5, 0.1239], ["Cu", "4e", 0, 0, 0.2496], ["Al", "2b", 0, 0, 0.5]], "relaxed_in": "r²SCAN", "starting_structure": "a calculated one from the Alexandria database"}, "ground_state": {"method": "r²SCAN", "program": "our DFT code", "energy_above_hull_meV_per_atom": 33, "magnetic_order": "ferromagnetic", "kind_of_order_is_decided_in_this_method": false}, "notes_on_the_results": {"notes": ["By Löwdin's projections, Cu's d orbitals hold 9.75 electrons, and dxy + dx²−y² − (dxz + dyz)/2 − dz² is +0.01, with z along the axis of Vzz. These counts move charge from anions to cations, so they compare only between sites with like neighbours, and to about 0.03 electron. A positive imbalance makes Vzz more positive, but uneven p orbitals, which aren't counted, often outweigh it.", "The gradient at Ni1 and Ni2 is less sure than the known error says. In our repeats of gradients over 0.3 × 10²¹ V/m² that passed our other checks, our DFT code's and VASP's sizes differed by over a quarter at 17 of 48 sites of Ni and 12 of 44 of Ir, against 4% of all others.", "At Ni1, Ni2 and Al, a coarser mesh of k-points may change the gradient by up to a quarter, or by 0.04 × 10²¹ V/m² where it is small.", "At Cu the asymmetry comes out as 0.00, with Vzz along c, and 63Cu's coupling and highest NQR line as 0.129 and 0.064 MHz. Only Vzz is given as a value, and it shows only that the gradient is near zero, since in a metal so small a one may be mostly the k-mesh's noise.", "Where the asymmetry is near 1, Vzz's sign and axis say little.", "The remaining notes are on the crystal's structure and ground state.", "The magnetic order is undecided, since the lowest states are too close to rank with confidence."]}, "run_times": {"this_property": ["Our DFT code, r²SCAN single point with electric field gradients, 2 runs (8 atoms, spin-polarised): 50 s (2,352 k-points) and 71 s (4,608 k-points) on 16 vCPUs (AMD EPYC).", "Our DFT code, r²SCAN single point (8 atoms, 1,024 k-points, spin-polarised): 1.7 min on 4 vCPUs (AMD EPYC).", "Together these used 39 vCPU-minutes."]}}